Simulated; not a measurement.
{"formula": "CrCo2Os", "space_group": "Cmcm", "property": "Mössbauer parameters", "of": {"nucleus": "189Os"}, "method": {"name": "r²SCAN", "program": "dft", "known_error": "These runs use the DFT code's usual PAW data, as the ground state did."}, "notes": ["The parameters are for atoms at rest. Velocities are for the γ ray of 36.2 keV. The coupling is eQVzz, for the ground level's tabulated quadrupole moment Q of +860 mb (Stone, IAEA, INDC(NDS)-0833, 2021).", "The hyperfine field rests on the calculated magnetic order, leaves out its orbital and dipolar parts, which can be as large, and isn't given as a value. It has hardly been tested at this nucleus, and may be several times off.", "The isomer shift is against a source of ¹⁸⁹Ir, from the density at the nucleus by a straight line that is fitted to the measured shifts of 5 sites. So few sites, none of them in an alloy, make the known error itself unsure, and three of them are complex ions, which we calculated in salts of our own choice. We haven't compared this nucleus's calculated couplings with measured ones.", "Spin–orbit coupling is left out, which can move the gradients at and beside Os. In our tests it moved some heavy elements' by next to nothing, and Bi's in Bi₂Se₃ by over half.", "The gradients are those of the magnetic state, whose order, uneven filling of the orbitals or slight distortion can give a site a gradient or an asymmetry that the structure's symmetry forbids.", "The remaining notes are on the crystal's structure and ground state.", "r²SCAN puts the magnetic metals Cr, Fe and Co too low in energy beside many of their compounds, so one that has been made can seem unstable, most of all where that element is among its competing phases.", "r²SCAN can give a metal moments that are too large, or that the real one lacks, and can choose the wrong order."], "structure": {"cell": {"a": 5.165, "b": 8.951, "c": 4.126}, "sites": [["Cr", "4c", 0, 0.1659, 0.25], ["Co", "8g", 0.2513, 0.9206, 0.25], ["Os", "4c", 0, 0.6654, 0.25]], "relaxed_in": "r²SCAN", "starting_structure": "a calculated one from the Open Quantum Materials Database"}, "values": {"sites": {"Os": {"isomer_shift_mm_per_s": -1.36, "quadrupole_coupling_mm_per_s": 4.82, "Vzz_1e21_V_per_m2": 6.77, "asymmetry": 0.28, "Vzz_axis": "along a (towards a neighbouring Cr)", "contact_hyperfine_field_T": null}}}, "ground_state": {"method": "r²SCAN", "program": "dft", "energy_above_hull_meV_per_atom": 112, "magnetic_order": "ferrimagnetic"}, "notes_on_the_results": {"notes": ["At Os the calculation gives a contact hyperfine field of +35.5 T, counted as positive along the crystal's net spin moment.", "By Löwdin's projections in the DFT code, Os's d orbitals hold 7.08 electrons, and dxy + dx²−y² − (dxz + dyz)/2 − dz² is +0.01, with z along the axis of Vzz. These counts move charge from anions to cations, so they compare only between sites with like neighbours, and to about 0.03 electron. A positive imbalance makes Vzz more positive, but uneven p orbitals, which aren't counted, often outweigh it."]}, "run_times": {"this_property": ["r²SCAN single point with electric field gradients (8 atoms, 4,352 k-points, spin-polarised): 2.0 min on 16 vCPUs (Intel Xeon).", "r²SCAN single point with electric field gradients on a coarser k-mesh as a check (8 atoms, 2,080 k-points, spin-polarised): 47 s on 16 vCPUs (Intel Xeon).", "r²SCAN single point (8 atoms, 1,000 k-points, spin-polarised): 24 s on 16 vCPUs (AMD EPYC).", "Together these used 52 vCPU-minutes."]}}